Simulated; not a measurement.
{"formula": "HfCo2Si2", "space_group": "I4/mmm", "property": "orbital make-up of the electronic states", "method": {"name": "r²SCAN, with Löwdin's projections of the states", "program": "our DFT code", "known_error": "In our tests on 61 crystals, our DFT code and VASP agreed within 0.05 eV on a centre and 1 point on a share nine times in ten, but another choice of orbitals often changes a share by 10 to 60% of itself, and typically moves a centre by 0.1 eV, or by 0.3 for an early metal's d and 0.7 for a metal's p."}, "notes": ["Our DFT code projects the states on free atoms' orbitals, made orthogonal by Löwdin's method, and our own script averages over energy, so counts and shares are approximate.", "A shell's centre is the mean energy of the middle 80% of its filled states, over all its element's atoms, and its marks are the means around their 10% and 90% points. Its count includes its share of the bonds, so a formally empty shell has one too.", "Energies are from the Fermi level, and states are counted down to −12 eV, or −17 for Hf 5d and Si 3p. A shell may have gaps between its marks, so its centre is a mean and needn't be a level. Weight in a distant band can pull a mark far out, and the centre too.", "Densities of states are of both spins, and are converged to about 5%, except beside narrow peaks and in dips. Those at the Fermi level are averaged over about 0.1 eV, so beside a steep edge they take in its tail.", "The rest of the states lies in shells that aren't named, such as most elements' outer s, or in no orbital, as between the atoms. Most metals' empty p shells aren't projected on, so their neighbours' counts and shares take in part of that weight.", "These states are calculated without spin–orbit coupling, which would split Hf 5d."], "structure": {"cell": {"a": 3.7, "c": 9.545}, "sites": [["Hf", "2a", 0, 0, 0], ["Co", "4d", 0, 0.5, 0.25], ["Si", "4e", 0, 0, 0.3782]], "relaxed_in": "r²SCAN", "starting_structure": "a calculated one from the Materials Project"}, "values": {"filled_shells": {"Hf 5d": {"electrons_per_atom": 3.1, "centre_eV": -3.16, "lower_mark_eV": -8.1, "upper_mark_eV": -0.6}, "Co 3d": {"electrons_per_atom": 8.0, "centre_eV": -2.32, "lower_mark_eV": -4.4, "upper_mark_eV": -1.0}, "Si 3p": {"electrons_per_atom": 3.0, "centre_eV": -4.42, "lower_mark_eV": -7.7, "upper_mark_eV": -2.0}}, "states_at_the_fermi_level_per_eV_per_atom": 0.4, "mean_states_per_eV_per_atom_in_ranges_from_the_fermi_level": {"−1.5 to 0 eV": 0.77, "−0.3 to 0 eV": 0.41, "0 to 0.3 eV": 0.5, "0 to 1.5 eV": 0.5}, "shares_at_the_fermi_level_percent": {"Co 3d": 52, "Hf 5d": 29, "Si 3p": 11, "the rest": 7}, "states_at_the_fermi_level_per_eV_per_atom_of_its_element": {"Hf 5d": 0.59, "Co 3d": 0.52, "Si 3p": 0.12}}, "ground_state": {"method": "r²SCAN", "program": "our DFT code", "energy_above_hull_meV_per_atom": 0, "magnetic_order": "none"}, "notes_on_the_results": {"notes": ["Within 1.5 eV of the Fermi level the density of states, per eV and atom and averaged over about 0.1 eV, is highest (1.69) at −1.30 eV. Within 1.5 eV of the Fermi level it is lowest (0.22) at the upper end of that range."]}, "run_times": {"this_property": ["Our DFT code, r²SCAN single point with density of states (5 atoms, 10×10×10 k-mesh, 19×19×19 k-mesh for the density of states): 27 s on 4 vCPUs (Intel Xeon)."]}}